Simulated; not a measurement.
{"formula": "CaMnRuO6", "space_group": "P312", "property": "optical response and colour of a metal", "method": {"name": "r²SCAN+U (U = 1.7 eV on Mn)", "program": "dft", "known_error": "In our tests on 21 metals, its reflectance near 633 nm missed the measured one by 4 percentage points in the median, but by 19 to 28 in copper, TiN and AuAl₂, and in an earlier test by 38 in VN."}, "notes": ["The spectrum is that of independent particles, without local fields or spin–orbit coupling. The free electrons' damping isn't calculated, but taken as 0.1 eV. The transitions between bands are smeared by 0.1 eV, and their lifetimes, which would smooth peaks and dips, are left out.", "A reflectance is a flat surface's at normal incidence, and the colour is that of its mirror reflection in daylight. They and ε are means over polarisations. The film is free-standing and has that mean ε, and the sunlight is AM1.5G. The sphere is far smaller than the wavelength, and a value for a range is a mean over photon energy.", "These are the figures of the magnetic order that is given, and can change much with that order. The plasma energy and colour can be far off if the moments are false.", "The lowest plasmon is taken as the first energy at which ε₁ rises through zero with an ε₂ under 2, or under 5 if that zero is sharp. The strongest peak of energy loss can lie far higher.", "The remaining notes are on the crystal's structure and ground state.", "r²SCAN+U can choose the wrong magnetic order, or give one to a crystal that really has none."], "caution": "The crystal's structure or ground state is in some doubt; see the notes after the results.", "values": {"unscreened_plasma_energy_of_free_electrons_eV": 0.72, "least_unscreened_plasma_energy_over_polarisations_eV": 0.59, "polarisation_of_plasmon_and_onset": "along c", "lowest_plasmon_eV": 0.52, "interband_onset_eV": null, "width_of_clear_window_above_plasmon_eV": 0.94, "reflectance_percent": {"450 nm": 24, "550 nm": 30, "633 nm": 31, "650 nm": 30}, "permittivity_at_633_nm": {"ε1": 9.6, "ε2": 5.7}, "interband_ε2": {"0.5 eV": 13, "0.75 eV": 5.2, "1 eV": 0.29, "1.25 eV": 0.03, "1.5 eV": 2.2, "2 eV": 6.4, "3 eV": 5.8, "5 eV": 3.6}, "colour_CIELAB": {"L*": 62, "a*": 3, "b*": 9, "C*": 10}, "sunlight_absorbed_by_an_opaque_piece_percent": 74, "daylight_through_a_10_nm_film_percent": 51, "width_of_hyperbolic_range_eV": 0.0, "absorption_of_a_small_sphere_in_water_um2_per_um3": {"400 to 700 nm": 14, "700 to 1350 nm": 1.6}, "mean_interband_ε2_from_800_to_2500_nm": 3.1}, "structure": {"cell": {"a": 5.021, "c": 4.993}, "sites": [["Ca", "1a", 0, 0, 0], ["Mn", "1d", "1/3", "2/3", 0.5], ["Ru", "1f", "2/3", "1/3", 0.5], ["O", "6l", 0.0036, 0.3747, 0.7088]], "relaxed_in": "r²SCAN+U (U = 1.7 eV on Mn)", "starting_structure": "a calculated one from the Alexandria database"}, "ground_state": {"method": "r²SCAN+U", "program": "dft", "energy_above_hull_meV_per_atom": 35, "magnetic_order": "ferrimagnetic", "kind_of_order_is_decided_in_this_method": false}, "notes_on_the_results": {"notes": ["The free electrons' plasma energy is 0.72 eV (0.6 across c and 0.9 along c). The plasmon is given for light polarised along c, where the crystal conducts best. With the transitions between bands, the lowest plasmon lies at 0.52 eV, where that polarisation's ε₁ rises through zero and ε₂, with the free electrons' part, is 1.4. By axis, the lowest plasmons are: 0.92 eV across c and 0.52 eV along c.", "Up to 8 eV, the mean ε₂ of the transitions between bands has local peaks of 8.7 at 2.2 eV, 6.2 at 4.6 eV and 8.9 at 6.8 eV. For light polarised along c, the ε₂ of the transitions between bands is already over 1 at 0.3 eV, the lowest energy that is looked at, so no onset is given. But it falls under 1 higher up. Counting only energies below 5 eV, it stays there longest from 0.48 eV, and that stretch ends at 1.46 eV. It stays under 1 from the plasmon up to 1.46 eV, which is a clear window of 0.94 eV.", "Between 0.5 and 5 eV, a small sphere of it in water absorbs with its most prominent peak at 4.92 eV, where its cross-section for each volume is 43 μm² per μm³ and ε is 1.6 + 4.6i for the polarisation that absorbs most. The sphere's plasmon needs ε₁ near −3.5 and a small ε₂.", "From 0.56 eV to 0.91 eV, ε₁ is negative for one polarisation and positive for another, and that is the widest of several such stretches. But to count as hyperbolic it has to be larger in size than ε₂ in both, and no such range is 0.05 eV wide. Within that stretch it comes nearest at 0.84 eV, where ε is −1.3 + 4.8i across c and 4.2 + 0.42i along c.", "The remaining notes are on the crystal's structure and ground state.", "The magnetic order is undecided, since the lowest states are too close to rank with confidence.", "The Ru ions lie on a symmetry axis and, by a rough count from the net moment, may have their d level partly filled. Uniform strains that split it led to no clearly lower state, but no run started from a Jahn–Teller distortion that alternates from ion to ion. So r²SCAN+U could have missed a gap that needs such a distortion, or an order of the orbitals or charges.", "The crystal comes out as a metal with its U, which suits insulators: a U favours moments, and an order of charges or orbitals that would open a gap can be missed.", "The ground state leaves out spin–orbit coupling, which is strong on Ru, and can change or remove the moments, and with them the order and any gap."]}, "run_times": {"this_property": ["r²SCAN+U single point with independent-particle optics (9 atoms, 10×10×10 k-mesh, 51 empty bands, spin-polarised): 9.6 min on 16 vCPUs (AMD EPYC)."]}}